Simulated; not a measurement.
{"formula": "TaCo3Zn2", "space_group": "Cmmm", "property": "relaxed structure and formation energy", "method": {"name": "r²SCAN", "program": "dft", "known_error": "On magnetic metals in our tests, it missed measured formation enthalpies by 0.08 eV per atom and volumes by 2% on average. Its competing phases and elements may have used any of our builds. Put on one zero, their energies agreed within 0.13 meV per atom in nine of ten, but about one magnetic run in fifty ended in another state."}, "notes": ["A learned potential took the relaxation's first steps, and DFT finished it. No distortion of lower symmetry was looked for, except any that an order of spins or orbitals brings, so the crystal may be unstable against one.", "The values with spin–orbit coupling rest on a further run, with no atom moved and the spins started along c. All the others leave it out.", "The hull is built from a list of measured and predicted phases of these elements, in the same method. Most of those were relaxed by a learned potential and then loosely by DFT, which in a few left the potential's cell as it was.", "In our tests the cohesive energies of 22 transition metals missed by 0.4 eV per atom on average, and a compound carries its elements' errors in proportion.", "The states at the Fermi level are averaged over about 0.1 eV.", "A label such as Co1 counts that element's sites, in the structure's order.", "The formation energy is relative to bcc Ta, ferromagnetic fcc Co (lower in r²SCAN than its usual form) and hcp Zn.", "Our list of phases has no other structure of this formula, so none was compared.", "r²SCAN puts the magnetic metals Cr, Fe and Co too low in energy beside many of their compounds, so one that has been made can seem unstable, most of all where that element is among its competing phases. In our tests, the formation energies of CoSb, Co₂P, Zr₂Co, HfCo₂, FeGe, FeSi and Cr₃Si lay about 0.1 to 0.2 eV per atom above measured ones, but those of Pt's alloys with Cr or Fe (CrPt₃, FePt, FePt₃ and Fe₃Pt) lay about as far below.", "r²SCAN can give a metal moments that are too large, or that the real one lacks, and can choose the wrong order."], "structure": {"cell": {"a": 4.21, "b": 12.616, "c": 5.668}, "sites": [["Ta", "4i", 0, 0.1593, 0], ["Co", "4k", 0, 0, 0.263], ["Co", "8n", 0, 0.331, 0.2506], ["Zn", "2b", 0.5, 0, 0], ["Zn", "2c", 0.5, 0, 0.5], ["Zn", "4j", 0, 0.1685, 0.5]], "relaxed_in": "r²SCAN", "before_relaxation": {"source": "a calculated one from the Alexandria database", "space_group": "Cmmm", "cell": {"a": 4.194, "b": 12.565, "c": 5.757}, "sites": [["Ta", "4i", 0, 0.1594, 0], ["Co", "4k", 0, 0, 0.2622], ["Co", "8n", 0, 0.331, 0.248], ["Zn", "2b", 0.5, 0, 0], ["Zn", "2c", 0.5, 0, 0.5], ["Zn", "4j", 0, 0.1688, 0.5]]}}, "values": {"formation_energy_eV_per_atom": -0.12, "energy_above_hull_meV_per_atom": 43, "cohesive_energy_eV_per_atom": 4.3, "band_gap_eV": 0.0, "states_at_fermi_level_per_eV_per_atom": 0.3, "unenhanced_sommerfeld_coefficient_mJ_per_K2_per_mol_of_atoms": 0.71, "density_g_per_cm3": 10.78, "volume_Å3_per_atom": 12.54, "magnetic_order": "antiferromagnetic", "kind_of_order_is_decided_in_this_method": true, "net_moment_μB_per_formula_unit": 0.0, "formation_energy_with_spin_orbit_eV_per_atom": -0.123, "band_gap_with_spin_orbit_eV": 0.0, "states_at_fermi_level_with_spin_orbit_per_eV_per_atom": 0.3, "dimensions_of_bonding": 3, "is_polar": false, "nearest_neighbours_Å": {"Co–Zn": 2.49, "Ta–Co": 2.5}, "neighbours": {"Ta": "8 Co (2 at 2.50, 4 at 2.54 and 2 at 2.59 Å), 4 Zn (2 at 2.84 and 2 at 2.91 Å) and 2 Ta at 3.11 Å", "Co1": "6 Zn (2 at 2.50, 2 at 2.51 and 2 at 2.58 Å), 2 Ta at 2.50 Å and 1 Co at 2.69 Å", "Co2": "5 Zn (1 at 2.49, 2 at 2.54 and 2 at 2.56 Å), 3 Ta (2 at 2.54 and 1 at 2.59 Å) and 6 Co at 2.83 to 3.00 Å", "Zn1": "8 Co (4 at 2.56 and 4 at 2.58 Å), 2 Zn at 2.83 Å and 4 Ta at 2.91 Å", "Zn2": "8 Co (4 at 2.50 and 4 at 2.56 Å) and 2 Zn at 2.83 Å", "Zn3": "8 Co (2 at 2.49, 2 at 2.51 and 4 at 2.54 Å), 2 Ta at 2.84 Å and 4 Zn (2 at 2.94 and 2 at 2.99 Å)"}, "lowest_mixture_of_other_formulas": [{"formula": "TaCo2Zn", "space_group": "Fm-3m", "share_of_atoms": 0.667, "formation_energy_eV_per_atom": -0.216, "structure_is_from": "the Materials Project"}, {"formula": "Co2Zn3", "space_group": "P4_132", "share_of_atoms": 0.278, "formation_energy_eV_per_atom": -0.069, "structure_is_from": "our own calculations"}, {"formula": "Co", "share_of_atoms": 0.056}], "energy_above_that_mixture_meV_per_atom": 43}, "notes_on_the_results": {"notes": ["Its electrons could fill whole bands, but these overlap the next by at least 1.34 eV."]}, "run_times": {"relaxation_and_ground_state": ["The learned potential PET-OMat, first guess at the structure, which DFT may not use (12 atoms): 10 s on 4 vCPUs (AMD EPYC).", "r²SCAN single point, 3 runs (12 atoms): from 8 s (320 k-points, light settings) to 22 s (72 k-points, spin-polarised) on 4 vCPUs (AMD EPYC), summing to 45 s.", "r²SCAN single point, 39 runs (spin-polarised): from 11 s (12 atoms, 320 k-points, light settings) to 69 s (24 atoms, 210 k-points, light settings) on 16 vCPUs, summing to 18 min.", "r²SCAN relaxation, 4 runs (spin-polarised, 6 steps): from 23 s (12 atoms, 270 k-points) to 40 s (24 atoms, 144 k-points) on 16 vCPUs (AMD EPYC), summing to 2.0 min.", "r²SCAN single point with band energies (12 atoms, 576 k-points, bands at 244 k-points, spin-polarised): 53 s on 16 vCPUs (AMD EPYC).", "r²SCAN single point with density of states (12 atoms, 144 k-points, 1,152-point k-mesh for the density of states, spin-polarised): 25 s on 16 vCPUs (AMD EPYC).", "r²SCAN+SOC single point with density of states (12 atoms, 144 k-points, 1,152-point k-mesh for the density of states): 81 s on 16 vCPUs (AMD EPYC).", "Together these used 6.0 vCPU-hours."]}}